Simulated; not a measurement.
{"film": "amorphous In–Ga–Zn oxide (In:Ga:Zn = 4:1:1)", "defect": "one added H", "method": "Plane-wave PAW DFT in VASP 6.6.1, with the potentials In_d, Ga_d_GW, Zn, O and H, at 450 eV, in a periodic amorphous cell of about 72 metal atoms, made self-consistent at the one k-point (¼, ¼, ¼). Each run begins with a rough one in PBEsol, which in a charged cell gives a BRMIX warning, as it starts from neutral atoms. Every run is a single point at a structure that r²SCAN relaxed in our DFT code, in a cell that a learned potential had quenched. A defect's structure is a minimum from a search about one site. It needn't be the lowest there, nor its charge the stable one. The cell has one defect for about 100 O, and a uniform background cancels any charge. Its O are matched to the perfect film's by the least movement, which also names any vacant site, and a distance from the defect is from the nearest of that site and its H. r²SCAN and LAK are meta-GGAs, and HSE06 is a screened hybrid. A quadrupole coupling, as NMR sees it, is C_Q = eQV_zz/h, where V_zz is the largest principal value in size of the electric field gradient at the nucleus, with the atoms at rest and no spin. η is that tensor's asymmetry, from 0 to 1, and near 1 the sign of C_Q means little. Q is 2.85783 for ²H, −25.58 for ¹⁷O, 772 for ¹¹⁵In, 107 for ⁷¹Ga and 122 for ⁶⁷Zn, in mb (Pyykkö, Mol. Phys. 116, 1328, 2018), the last good to 8%. The cores are frozen, so their polarisation is left out. The atoms described are any H, any hydroxyl's O, the nearest metal to any H on metal and, where electrons are trapped, the nearby metal or pair of metals whose spheres gain most s electrons in r²SCAN. Beside an H, those must also match the metals that hold the electrons in our DFT code. If that leaves no O or no metal, the most changed one is added, which is that within 4 Å whose 1s level the defect moves most, up or down. In, Ga and Zn count as bonded to O within 2.65, 2.35 and 2.5 Å, and to H within 2.45, 2.2 and 2.25, and H to O within 1.3.", "film's_making": "The film is modelled by 7 cubic, periodic and stoichiometric cells of 174 atoms, with no surface and no hydrogen of their own. A learned potential cooled each from a melt, at 10 K/ps from 1,900 to 700 K, at no pressure. 1 more of this film's cells was dropped for beginning to crystallise. r²SCAN relaxed the cells to zero pressure, though a cube keeps a shear stress of about 1 GPa, and aged them: it put a vacancy (neutral, and +2) or a proton at each O, or a hydride beside each metal atom, relaxed, undid that and relaxed again, and kept any form that was over 0.04 eV lower with no O–O or metal–metal bond. A wider search can still find lower ones. A sputtered or ALD film isn't made so, and its structure may differ.", "known_errors": "Against PySCF's r²SCAN with all electrons in 11 small molecules, the gradients at In, Ga and Zn were on average 10 to 12% too small with the usual potentials, and 2 to 4% with semicore ones, which free the next s and p shells. With either they were about 4% too small at O, and 3% too large at H. In four cells of amorphous InGaZnO₄, semicore potentials raised In's by 10%, Ga's by 9% and Zn's by 4%. No value here is corrected for that. In five defects' cells with the usual potentials, a cutoff of 600 eV or four k-points moved an element's in r²SCAN by under 1% on average. No larger cell was tried, and no second code has repeated a film.", "lab_check": "Against seven measured couplings of Zn, Ga and O in crystalline oxides and hydroxides, r²SCAN's median miss was 20%, which misses our bar of 15%, LAK's 20% and HSE06's 18%. r²SCAN's were 20 to 26% too small at three Ga, 43% at the one Zn, and up to 17% too large at three O. With semicore potentials, which we tried afterwards, its median miss was 18%. We found none at In or H, or in a film.", "series": "Quadrupole couplings: added H atoms in amorphous In–Ga–Zn oxide (In:Ga:Zn = 4:1:1)", "cell": {"name": "cell 6, site 173", "atoms_with_no_defect": "In48 Ga12 Zn12 O102", "side_Å": 13.17, "film's_density_g/cm³": 6.37}, "charge": "−1", "hydrogen_is": "a hydroxyl", "atoms_within_4_Å_of_the_defect_or_described_below,_by_their_numbers_in_this_cell,_xyz_in_Å": "H 174: 0.00 0.00 0.00; O 96: 0.11 0.95 0.20; O 172: -1.24 -1.67 -0.56; O 100: 1.32 -0.90 -1.78; In 5: -0.91 1.20 2.07; O 128: -0.33 -0.84 2.48; In 42: 2.16 1.61 0.00; O 173: 2.64 -0.46 0.88; In 21: 0.18 0.73 -2.72; O 146: -2.72 0.38 0.90; O 117: -1.84 0.38 -2.51; Zn 67: -2.80 1.11 -0.97; O 150: 1.06 2.42 -1.78; In 23: 0.29 -2.96 -1.21; In 29: 1.57 -1.82 2.23; Ga 51: 3.01 -0.92 -0.94; In 12: -2.66 -1.74 0.90; O 97: 1.15 -3.18 0.67; O 99: 0.87 1.61 3.17; O 84: -1.40 3.23 1.22; In 3: -2.42 -1.74 -2.31; O 114: 3.61 0.81 -1.23; In 14: -0.16 3.86 -0.70; O 105: -2.12 3.09 -1.37; In 31: 2.37 5.25 -0.58", "about_this_form": ["In r²SCAN this form's highest filled level lies over the conduction edge or within 0.3 eV of it, so in a larger cell the band may take its electrons.", "Its H is bonded as at charge +1, and metals nearby trap the two further electrons. Except in Ga-rich films with no In, such forms nearly always lie over their site's form at +1 in HSE06, even with the Fermi level at the conduction edge."], "nuclei": [{"nucleus": "²H of atom 174", "is": "a hydroxyl's H", "neighbours_(and_how_many_O_each_metal_has)": "nearest O at 0.978 and 2.15 Å; its O has In at 2.15 Å (6 O), In at 2.16 Å (5 O)", "C_Q_MHz": {"r²SCAN": 0.26, "LAK": 0.259, "HSE06": 0.261}, "η": {"r²SCAN": 0.04, "LAK": 0.05, "HSE06": 0.04}}, {"nucleus": "¹⁷O of atom 96", "is": "a hydroxyl's O", "neighbours_(and_how_many_O_each_metal_has)": "In at 2.15 Å (6 O), In at 2.16 Å (5 O); H at 0.978 Å", "from_the_defect_Å": 0.98, "in_the_perfect_film": "In at 2.11 Å (5 O), In at 2.15 Å (7 O), In at 2.24 Å (6 O), In at 2.50 Å (5 O)", "moved_from_there_Å": 0.64, "in_the_perfect_film_in_r²SCAN": {"C_Q_MHz": 1.86, "η": 0.07}, "C_Q_MHz": {"r²SCAN": -6.25, "LAK": -6.52, "HSE06": -6.23}, "η": {"r²SCAN": 0.73, "LAK": 0.63, "HSE06": 0.78}}, {"nucleus": "¹¹⁵In of atom 31", "is": "a metal with a share of the trapped electrons", "neighbours": "O at 2.05, 2.19, 2.28 and 2.47 Å; nearest metal In at 2.89 Å", "from_the_defect_Å": 5.79, "in_the_perfect_film": "O at 2.05, 2.12, 2.13, 2.23, 2.40 and 2.46 Å; nearest metal In at 3.19 Å", "moved_from_there_Å": 0.2, "s_electrons_gained_in_r²SCAN": 0.16, "in_the_perfect_film_in_r²SCAN": {"C_Q_MHz": 218, "η": 0.79}, "C_Q_MHz": {"r²SCAN": -305, "LAK": -315, "HSE06": -326}, "η": {"r²SCAN": 0.92, "LAK": 0.9, "HSE06": 0.91}}, {"nucleus": "¹¹⁵In of atom 14", "is": "a metal with a share of the trapped electrons", "neighbours": "O at 2.18, 2.21, 2.21, 2.25 and 2.36 Å; nearest metal In at 2.89 Å", "from_the_defect_Å": 3.93, "in_the_perfect_film": "O at 2.10, 2.15, 2.15, 2.21, 2.24, 2.41 and 2.62 Å; nearest metal Ga at 2.98 Å", "moved_from_there_Å": 0.52, "s_electrons_gained_in_r²SCAN": 0.09, "in_the_perfect_film_in_r²SCAN": {"C_Q_MHz": 183, "η": 0.56}, "C_Q_MHz": {"r²SCAN": 202, "LAK": 207, "HSE06": 217}, "η": {"r²SCAN": 0.26, "LAK": 0.33, "HSE06": 0.3}}], "other_atoms_within_4_Å": {"columns": "the atom (and its neighbours), its distance from the defect in Å, C_Q in MHz in the perfect film in r²SCAN, the same here in r²SCAN, LAK and HSE06, and η here in r²SCAN", "rows": ["O 172 (In3) 2.15 4.12 3.08 2.84 3.29 0.78", "O 100 (In3Ga) 2.39 -5.51 -4.92 -4.77 -5.02 0.53", "In 5 (6 O) 2.56 73 -156 -153 -162 0.50", "O 128 (In2Ga, was In3Ga) 2.63 2.67 4.19 3.97 4.39 0.54", "In 42 (5 O) 2.69 279 191 189 202 0.56", "O 173 (In2GaZn) 2.82 2.46 2.63 2.46 2.78 0.62", "In 21 (5 O) 2.83 -305 98 99 103 0.76", "O 146 (In3Zn) 2.89 -2.51 -2.55 -2.55 -2.52 0.83", "O 117 (In2Zn2) 3.13 1.89 -2.41 -2.23 -2.54 0.81", "Zn 67 (4 O) 3.16 21.3 16.6 17.0 16.8 0.68", "O 150 (In3Ga) 3.18 2.24 2.29 2.12 2.42 0.65", "In 23 (6 O) 3.21 190 145 144 151 0.14", "In 29 (6 O) 3.28 -121 136 136 144 0.67", "Ga 51 (4 O) 3.28 -11.8 -14.4 -14.5 -14.9 0.69", "In 12 (5 O) 3.30 269 328 326 344 0.64", "O 97 (In3) 3.45 4.90 4.95 4.49 5.28 0.23", "O 99 (InGaZn) 3.66 5.77 5.64 5.24 5.87 0.22", "O 84 (In3Ga) 3.72 3.35 1.93 1.81 2.05 0.73", "In 3 (6 O) 3.77 -185 -158 -157 -166 0.74", "O 114 (In2Ga) 3.90 5.56 5.45 5.08 5.68 0.39", "O 105 (In2GaZn) 3.99 -2.80 -3.35 -3.20 -3.49 0.45"]}, "run_times": ["r²SCAN ground state, with core levels and field gradients, in VASP, 2 runs (174 to 175 atoms): 577 to 996 s each on 16 vCPUs (AMD EPYC, Intel Xeon).", "LAK ground state, with core levels and field gradients, in VASP (175 atoms): 895 s on 16 vCPUs (Intel Xeon).", "HSE06 ground state, with core levels and field gradients, in VASP (175 atoms): 2,873 s on 16 vCPUs (Intel Xeon)."]}